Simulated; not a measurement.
{"formula": "SrTbAl3O7", "space_group": "Cmm2", "property": "electric field gradients and quadrupole couplings", "method": {"name": "r²SCAN", "program": "our DFT code", "known_error": "In our tests on 74 crystals, 83 quadrupole couplings of various elements lay typically 10% from the measured ones, and within 25% four times in five, though small ones can be far off."}, "notes": ["The gradients are for atoms at rest. Vzz is the tensor's principal value of largest size. A coupling is the size of eQVzz/h, for the isotope's tabulated quadrupole moment Q (Stone, IAEA, INDC(NDS)-0833, 2021). A site's number counts its element's sites in the structure's order.", "Any hyperfine field from the 4f moments of Tb is left out.", "The remaining notes are on the crystal's structure and ground state.", "Tb is calculated as trivalent, with its 4f electrons held in the core, so their moment and levels are left out. Its PAW file is pslibrary's, regenerated with an added f projector that was set by agreement with VASP.", "Tb's filled 4f level can really lie above the anions' bands, and narrow the gap greatly.", "The gap in r²SCAN is usually too narrow, unless a real 4f level lies inside it."], "caution": "Some of these results are doubtful; see the notes after them.", "structure": {"cell": {"a": 10.925, "b": 11.103, "c": 5.123}, "sites": [["Sr", "4e", 0, 0.161, 0], ["Tb", "4d", 0.3404, 0, 0.0263], ["Al", "4c", 0.25, 0.25, 0.5012], ["Al", "4d", 0.1493, 0, 0.47], ["Al", "4e", 0, 0.36, 0.5498], ["O", "2a", 0, 0, 0.3566], ["O", "2b", 0, 0.5, 0.7115], ["O", "4d", 0.1612, 0, 0.8051], ["O", "4e", 0, 0.3739, 0.2112], ["O", "8f", 0.1259, 0.2903, 0.6962], ["O", "8f", 0.22, 0.1221, 0.3045]], "relaxed_in": "r²SCAN", "starting_structure": "a guess, made by putting other elements into another crystal's structure, and relaxing or resizing it with learned potentials"}, "values": {"sites": {"Sr": {"Vzz_1e21_V_per_m2": -7.47, "asymmetry": 0.53, "isotope": "87Sr", "quadrupole_coupling_size_MHz": 55.1, "highest_NQR_line_MHz": 8.97}, "Tb": {"Vzz_1e21_V_per_m2": null}, "Al1": {"Vzz_1e21_V_per_m2": -1.18, "asymmetry": 0.2, "Vzz_axis": "at 42° to its shortest bond (to O)", "isotope": "27Al", "quadrupole_coupling_size_MHz": 4.19, "highest_NQR_line_MHz": 1.25}, "Al2": {"Vzz_1e21_V_per_m2": -2.0, "asymmetry": 0.56, "Vzz_axis": "towards a neighbouring O", "isotope": "27Al", "quadrupole_coupling_size_MHz": 7.1, "highest_NQR_line_MHz": 2.02}, "Al3": {"Vzz_1e21_V_per_m2": -1.72, "asymmetry": 0.86, "Vzz_axis": "towards a neighbouring O", "isotope": "27Al", "quadrupole_coupling_size_MHz": 6.1, "highest_NQR_line_MHz": 1.65}, "O1": {"Vzz_1e21_V_per_m2": 1.83, "asymmetry": 0.21, "isotope": "17O", "quadrupole_coupling_size_MHz": 1.13, "highest_NQR_line_MHz": 0.337}, "O2": {"Vzz_1e21_V_per_m2": -0.59, "asymmetry": 0.97, "isotope": "17O", "quadrupole_coupling_size_MHz": 0.365, "highest_NQR_line_MHz": 0.097}, "O3": {"Vzz_1e21_V_per_m2": -1.25, "asymmetry": 0.91, "isotope": "17O", "quadrupole_coupling_size_MHz": 0.774, "highest_NQR_line_MHz": 0.208}, "O4": {"Vzz_1e21_V_per_m2": 1.82, "asymmetry": 0.9, "isotope": "17O", "quadrupole_coupling_size_MHz": 1.13, "highest_NQR_line_MHz": 0.303}, "O5": {"Vzz_1e21_V_per_m2": -2.12, "asymmetry": 0.09, "isotope": "17O", "quadrupole_coupling_size_MHz": 1.31, "highest_NQR_line_MHz": 0.393}, "O6": {"Vzz_1e21_V_per_m2": -2.15, "asymmetry": 0.67, "isotope": "17O", "quadrupole_coupling_size_MHz": 1.33, "highest_NQR_line_MHz": 0.371}}}, "ground_state": {"method": "r²SCAN", "program": "our DFT code", "energy_above_hull_meV_per_atom": 19, "magnetic_order_without_4f_moments": "none"}, "notes_on_the_results": {"notes": ["In 10²¹ V/m², Vzz comes out as −26.8 (asymmetry 0.36) at Tb. That isn't given as a value, since the 4f electrons are frozen as a round shell, which leaves out their own gradient.", "By Löwdin's projections, Al1's p orbital along the axis of Vzz holds 0.41 electrons, and the two across it 0.40 each on average; Al2's p orbital along the axis of Vzz holds 0.44 electrons, and the two across it 0.41 each on average; Al3's p orbital along the axis of Vzz holds 0.44 electrons, and the two across it 0.41 each on average. These counts move charge from anions to cations, so they compare only between sites with like neighbours, and to about 0.03 electron. In our tests an imbalance of under 0.2 electron followed the gradient poorly.", "Where the asymmetry is near 1, Vzz's sign and axis say little."]}, "run_times": {"this_property": ["Our DFT code, r²SCAN single point with electric field gradients (24 atoms, 128 k-points): 19 s on 4 vCPUs (AMD EPYC).", "Our DFT code, r²SCAN single point (24 atoms, 128 k-points): 28 s on 4 vCPUs (AMD EPYC).", "Together these used 3.1 vCPU-minutes."]}}